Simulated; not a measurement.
{"formula": "PtS", "space_group": "P4_2/mmc", "property": "relaxed structure and ground state", "method": {"name": "LAK", "program": "VASP 6.6.1", "in_general": "The crystal is relaxed with density functional theory in VASP, a plane-wave PAW code, using LAK, a meta-GGA functional, with spin. DFT starts from a learned potential's guess (PET-MAD or PET-OMat) where that lies near the starting structure, and from the starting structure too where the guess goes far. A few collinear magnetic orders are tried wherever a moment survives, and the relaxation keeps the starting symmetry unless such an order lowers it. All this is at 0 K, for perfectly ordered crystals, without zero-point energy, spin–orbit coupling, a Hubbard U or long-range dispersion forces. VASP gives the energies, forces and stresses, and our own optimiser moves the atoms and the cell, with the stress corrected for the finite cutoff."}, "structure": {"cell": {"a": 3.557, "c": 6.146}, "sites": [["Pt", "2c", 0, 0.5, 0], ["S", "2e", 0, 0, 0.25]], "relaxed_in": "LAK", "starting_structure": "a measured one from the Crystallography Open Database", "before_relaxation": {"space_group": "P4_2/mmc", "cell": {"a": 3.47, "c": 6.1}, "sites": [["Pt", "2c", 0, 0.5, 0], ["S", "2e", 0, 0, 0.25]]}}, "values": {"volume_Å3_per_atom": 19.43, "density_g_per_cm3": 9.7, "formation_energy_eV_per_atom": -0.641, "band_gap_eV": 0.84, "least_direct_gap_eV": 0.84, "magnetic_order": "none"}, "measured": ["Measured at an unlisted temperature: a = 3.470 Å and c = 6.100 Å (Bannister, Mineralogical Magazine and Journal of the Mineralogical Society, 1932; COD 1011334). Cells that old were often given in kX units, and so may be 0.2% too short. The relaxed volume is 5.9% larger."], "notes_on_the_results": {"notes": ["Relaxed PtS: space group P4_2/mmc, 4 atoms in the primitive cell, 19.43 Å³ per atom, 9.70 g/cm³", "Neighbours: Pt has 4 S at 2.35 Å [PtS₄ square, angles 82 to 98°]. S has 4 Pt at 2.35 Å. The shortest Pt–Pt distance is 3.56 Å.", "Formation energy: −0.641 eV per atom, from fcc Pt (space group Fm-3m, ferromagnetic in LAK, unlike the real metal) and orthorhombic S₈ (space group Fddd).", "Magnetism: no moments survive from a start with parallel spins.", "Band gap (LAK): 0.84 eV, direct, at M."]}, "run_times": {"this_calculation": ["VASP, LAK single point, 3 runs (4 atoms): from 46 s (288 k-points) to 58 s (64 k-points, spin-polarised, light settings) on 4 vCPUs (AMD EPYC), summing to 2.5 min.", "The learned potential PET-OMat, finite-difference Hessian to precondition DFT's relaxation (4 atoms): 10 s on 4 vCPUs (AMD EPYC).", "VASP, LAK relaxation (4 atoms, 128 k-points, 4 steps): 2.5 min on 4 vCPUs (AMD EPYC).", "VASP, LAK single point with band energies (4 atoms, 294 k-points, bands at 165 k-points): 3.0 min on 4 vCPUs (AMD EPYC).", "Together these used 32 vCPU-minutes."]}}